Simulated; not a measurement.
{"formula": "Y5Au2Sb", "space_group": "I4/mcm", "property": "relaxed structure and formation energy", "method": {"name": "r²SCAN", "program": "our DFT code", "known_error": "On alloys and other crystals with few anions or none in our tests, it missed measured formation enthalpies by 0.05 eV per atom and volumes by 1.5% on average. Its competing phases and elements may have used any of our builds. Put on one zero, their energies agreed within 0.13 meV per atom in nine of ten, but about one magnetic run in fifty ended in another state."}, "notes": ["A learned potential took the relaxation's first steps, and DFT finished it. No distortion of lower symmetry was looked for, except any that an order of spins or orbitals brings, so the crystal may be unstable against one.", "The values with spin–orbit coupling rest on a further run, with no atom moved. All the others leave it out. In our tests on six compounds, our DFT code and VASP differed by 0.01 eV per atom on average in the coupling's effect on the formation energy.", "The hull is built from a list of measured and predicted phases of these elements, in the same method. Most of those were relaxed by a learned potential and then loosely by DFT, which in a few left the potential's cell as it was.", "In our tests the cohesive energies of 22 transition metals missed by 0.4 eV per atom on average, and a compound carries its elements' errors in proportion.", "The states at the Fermi level are averaged over about 0.1 eV.", "A label such as Y1 counts that element's sites, in the structure's order.", "The formation energy is relative to hcp Y (ferromagnetic in r²SCAN, unlike the real metal; the moments lower that metal by about 40 meV per Y atom), fcc Au and rhombohedral Sb.", "Our list of phases has no other structure of this formula, so none was compared."], "values": {"formation_energy_eV_per_atom": -0.874, "energy_above_hull_meV_per_atom": 7, "cohesive_energy_eV_per_atom": 4.62, "band_gap_eV": 0.0, "states_at_fermi_level_per_eV_per_atom": 0.83, "unenhanced_sommerfeld_coefficient_mJ_per_K2_per_mol_of_atoms": 1.95, "density_g_per_cm3": 7.5, "volume_Å3_per_atom": 26.59, "magnetic_order": "none", "formation_energy_with_spin_orbit_eV_per_atom": -0.902, "band_gap_with_spin_orbit_eV": 0.0, "states_at_fermi_level_with_spin_orbit_per_eV_per_atom": 0.83, "dimensions_of_bonding": 3, "is_polar": false, "nearest_neighbours_Å": {"Y–Au": 3.0, "Y–Sb": 3.26}, "neighbours": {"Y1": "4 Au at 3.13 Å, 2 Sb at 3.26 Å and 8 Y at 3.57 Å", "Y2": "3 Au (1 at 3.00 and 2 at 3.01 Å), 2 Sb at 3.36 Å and 7 Y at 3.55 to 3.79 Å", "Au": "8 Y (2 at 3.00, 4 at 3.01 and 2 at 3.13 Å) and 1 Au at 3.12 Å", "Sb": "10 Y (2 at 3.26 and 8 at 3.36 Å)"}, "lowest_mixture_of_other_formulas": [{"formula": "Y2Au", "space_group": "Pnma", "share_of_atoms": 0.75, "formation_energy_eV_per_atom": -0.709, "structure_is_from": "the Materials Project"}, {"formula": "YSb", "space_group": "Fm-3m", "share_of_atoms": 0.25, "formation_energy_eV_per_atom": -1.399, "structure_is_from": "the Materials Project"}], "energy_above_that_mixture_meV_per_atom": 7}, "structure": {"cell": {"a": 8.073, "c": 13.053}, "sites": [["Y", "4c", 0, 0, 0], ["Y", "16l", 0.1561, 0.6561, 0.1417], ["Au", "8h", 0.3632, 0.8632, 0], ["Sb", "4a", 0, 0, 0.25]], "relaxed_in": "r²SCAN", "before_relaxation": {"source": "a calculated one, made by putting other elements into a structure from the Materials Project or the Crystallography Open Database and relaxing it with the learned potential PET-OMat", "space_group": "I4/mcm", "cell": {"a": 8.112, "c": 13.033}, "sites": [["Y", "4c", 0, 0, 0], ["Y", "16l", 0.156, 0.656, 0.142], ["Au", "8h", 0.3634, 0.8634, 0], ["Sb", "4a", 0, 0, 0.25]]}}, "notes_on_the_results": {"notes": ["The relaxed crystal is itself among the listed phases, one from Alexandria.", "No lower state came from starting with parallel or opposed spins."]}, "run_times": {"relaxation_and_ground_state": ["The learned potential PET-MAD, first guess at the structure, which DFT may not use (16 atoms): 9 s on 4 vCPUs (AMD EPYC).", "Our DFT code, r²SCAN single point, 9 runs (16 atoms): from 13 s (75 k-points, light settings) to 48 s (75 k-points, spin-polarised, light settings) on 4 vCPUs (Intel Xeon), summing to 4.5 min.", "Our DFT code, r²SCAN single point, 8 runs (spin-polarised, light settings): from 9 s (16 atoms, 75 k-points) to 27 s (32 atoms, 36 k-points) on 16 vCPUs, summing to 2.3 min.", "Our DFT code, r²SCAN relaxation (16 atoms, 5×5×5 k-mesh, 5 steps): 12 s on 16 vCPUs (AMD EPYC).", "Our DFT code, r²SCAN single point with band energies (16 atoms, 5×5×5 k-mesh, bands at 59 k-points): 12 s on 16 vCPUs (AMD EPYC).", "Our DFT code, r²SCAN single point with density of states (16 atoms, 75 k-points, 600-point k-mesh for the density of states): 12 s on 16 vCPUs (AMD EPYC).", "Our DFT code, r²SCAN+SOC single point with density of states (16 atoms, 75 k-points, 600-point k-mesh for the density of states): 40 s on 16 vCPUs (AMD EPYC).", "Together these used 75 vCPU-minutes."]}}